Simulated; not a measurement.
{"formula": "La5Sc4Si4", "space_group": "I4/m", "property": "orbital make-up of the electronic states", "method": {"name": "r²SCAN, with Löwdin's projections of the states", "program": "our DFT code", "known_error": "In our tests on 61 crystals, our DFT code and VASP agreed within 0.05 eV on a centre and 1 point on a share nine times in ten, but another choice of orbitals often changes a share by 10 to 60% of itself, and typically moves a centre by 0.1 eV, or by 0.3 for an early metal's d and 0.7 for a metal's p."}, "notes": ["Our DFT code projects the states on free atoms' orbitals, made orthogonal by Löwdin's method, and our own script averages over energy, so counts and shares are approximate.", "A shell's centre is the mean energy of the middle 80% of its filled states, over all its element's atoms, and its marks are the means around their 10% and 90% points. Its count includes its share of the bonds, so a formally empty shell has one too.", "Energies are from the Fermi level, and states are counted down to −12 eV, or −17 for La 5d, Sc 3d and Si 3p. A shell may have gaps between its marks, so its centre is a mean and needn't be a level. Weight in a distant band can pull a mark far out, and the centre too.", "Densities of states are of both spins, and are converged to about 5%, except beside narrow peaks and in dips. Those at the Fermi level are averaged over about 0.1 eV, so beside a steep edge they take in its tail.", "The rest of the states lies in shells that aren't named, such as most elements' outer s, or in no orbital, as between the atoms. Most metals' empty p shells aren't projected on, so their neighbours' counts and shares take in part of that weight.", "The d shells of La and Sc are wide enough to take in part of the neighbours' states, so their weight in the filled states and at the Fermi level can be too high.", "The f shell of La is empty in the free atom, so its count is mixed in from other states, and its weight in the filled states and at the Fermi level depends much on the projection.", "The remaining notes are on the crystal's structure and ground state.", "r²SCAN can give a metal moments that are too large, or that the real one lacks, and can choose the wrong order."], "caution": "The crystal's structure or ground state is in some doubt; see the notes after the results.", "structure": {"cell": {"a": 12.684, "c": 4.301}, "sites": [["La", "2a", 0, 0, 0], ["La", "8h", 0.2974, 0.3659, 0], ["Sc", "8h", 0.1014, 0.586, 0], ["Si", "8h", 0.0553, 0.2546, 0]], "relaxed_in": "r²SCAN", "starting_structure": "a calculated one from the Alexandria database"}, "values": {"filled_shells": {"La 5d": {"electrons_per_atom": 2.2, "centre_eV": -1.47, "lower_mark_eV": -5.0, "upper_mark_eV": -0.2}, "La 4f": {"electrons_per_atom": 0.1, "centre_eV": -1.11, "lower_mark_eV": -3.2, "upper_mark_eV": -0.2}, "Sc 3d": {"electrons_per_atom": 1.7, "centre_eV": -1.17, "lower_mark_eV": -3.8, "upper_mark_eV": -0.2}, "Si 3p": {"electrons_per_atom": 3.2, "centre_eV": -1.87, "lower_mark_eV": -3.0, "upper_mark_eV": -0.9}}, "states_at_the_fermi_level_per_eV_per_atom": 0.52, "mean_states_per_eV_per_atom_in_ranges_from_the_fermi_level": {"−1.5 to 0 eV": 0.87, "−0.3 to 0 eV": 0.94, "0 to 0.3 eV": 0.74, "0 to 1.5 eV": 1.04}, "shares_at_the_fermi_level_percent": {"La 5d": 46, "Sc 3d": 33, "Si 3p": 7, "La 4f": 4, "the rest": 10}, "states_at_the_fermi_level_per_eV_per_atom_of_its_element": {"La 5d": 0.63, "La 4f": 0.051, "Sc 3d": 0.56, "Si 3p": 0.13}}, "ground_state": {"method": "r²SCAN", "program": "our DFT code", "energy_above_hull_meV_per_atom": 60, "magnetic_order": "antiferromagnetic", "kind_of_order_is_decided_in_this_method": false}, "notes_on_the_results": {"notes": ["Within 1.5 eV of the Fermi level the density of states, per eV and atom and averaged over about 0.1 eV, is highest (1.48) at +0.85 eV. Within 1.5 eV of the Fermi level it is lowest (0.26) at −1.00 eV.", "The remaining notes are on the crystal's structure and ground state.", "The magnetic order is undecided, since the lowest states are too close to rank with confidence.", "In its magnetic order, a distortion strains the crystal by up to 0.8% and shifts atoms by up to 0.02 Å, which is averaged out in the structure that is given."]}, "run_times": {"this_property": ["Our DFT code, r²SCAN single point with density of states (13 atoms, 9×9×9 k-mesh, 16×16×16 k-mesh for the density of states, spin-polarised): 33 min on 32 vCPUs (Intel Xeon)."]}}